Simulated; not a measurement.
{"property": "formation energy and charge levels of a defect in a 2D semiconductor or insulator", "host": "monolayer WSe₂ (2H)", "formula": "WSe2", "defect": "the atoms of SO on a site of Se", "symbol": "SO_Se", "series": ["Groups on a site of Se, in monolayer WSe₂, with what is put in changing", "Monolayers with SO on the site of an anion, with the host changing"], "method": "Plane-wave PAW DFT in our DFT code, on a free-standing monolayer that repeats only in its plane, with no symmetry and no vibrations. r²SCAN+rVV10 made 86 rough relaxations in a cell of 48 sites at one k-point, from different sites, remade bonds, random moves and net spins, and from the lowest neutral shapes among 120 relaxations in a learned potential. The search had no starts from the learned potential PET-MAD. In 3,051 other cases its starts gave a neutral form over 0.1 eV (4% of a typical gap) below the other first starts' in 1.0%, and such a form of another defect in 2.4%. That test covered only neutral states. r²SCAN+rVV10 relaxed the lowest few at each charge in the main cell of 108 sites at Γ, and HSE06, which has no dispersion here, relaxed the lowest few of those, and each charge's shape at the next. r²SCAN+rVV10 also tried HSE06's lowest. rev-vdW-DF2 relaxed only r²SCAN+rVV10's lowest, or failing that HSE06's. Each of these three functionals has its own lattice, which is held. Forces were brought under 0.025 eV/Å. The charges from −2 to +2 were tried. The screened hybrid is a single point on HSE06's structure. It is r²SCAN with a share of exact exchange that follows the sheet's calculated screening, from 6% at short range to 100% at long range. Spin–orbit coupling is only in the values that name it, which are single points with any moment along the normal. Each listed charge's lowest state in the main cell was tested by our DFT code's search for lower electronic states. A charged cell is corrected to a lone defect by our own form of the dielectric-slab correction (after Komsa and others, Phys. Rev. X 4, 031044), with r²SCAN+rVV10's static polarisabilities and the far atoms' potentials.", "lab_check_and_known_error": "This kind missed its lab check for levels, sites and ionisation energies, and passed it for the type of doping. The levels were measured by tunnelling in Mo and W dichalcogenides on substrates, while these sheets are free, and are themselves uncertain by 0.1 to 0.35 eV. With spin–orbit shifts added, HSE06's one-electron levels missed 21 measured depths by 0.30 eV on average (14% of the gap, against a mark of 10%), mostly by being shallower, and ordered 87% of clearly different pairs rightly. Its charge transition levels missed 12 by 0.29 eV (15%), the screened hybrid's by 0.27 (14%), and both ordered only 55% rightly. HSE06 had the measured type of doping in 24 of 26 cases, and the site, shape or spin in 10 of 14, some of them measured on thicker crystals, and two hosts' ionisation energies missed by 3% on average. Before doubtful measurements were set aside those were 25 of 29, 10 of 15 and, for three hosts, 6%. No formation energy was checked against a measurement. In r²SCAN+rVV10, and mostly in Mo and W dichalcogenides, a cell about twice as large moved formation energies and levels by 0.02 eV on average (under 1% of the mean energy or gap), though a shallow carrier's can move by 0.2. In that functional VASP repeated 49 formation energies to 0.02 eV on average (0.7% of their mean size), and 99 levels to under 0.01 eV (0.3% of the gap). In 59 cases from across this kind, a search with three times the starts found an HSE06 state that was over 0.1 eV lower (4% of a typical gap) at 10 of 195 charges, by up to 0.85 eV, though at none in a Mo or W dichalcogenide.", "definitions": "A defect counts as named while its guests stay near their sites and no other atom leaves its own by most of a bond. Other defects of the same atoms, such as swaps, weren't searched in full. Charge transition levels are thermodynamic, between the lowest shapes and spins found at each charge, and include the weakly screened energy of charging a sheet in vacuum. Of the band gaps, only the screened hybrid's and G₀W₀'s have that energy too, so a level just beyond another method's edge (a negative depth) can be inside a free sheet's gap. The screened hybrid's depths can be a few tenths of an eV too large, as its gap is mostly wider than G₀W₀'s and lacks spin–orbit coupling. A substrate or a dielectric would narrow the gap, and make donors and acceptors shallower. A carrier spreads over the cell if its mean weight on the outer half of the atoms is over 60% of that on all. A charge that is only such a carrier isn't counted, and a method that doesn't hold a charge has no value for its levels. A defect that is positive at mid-gap acts as a donor, and one that is negative as an acceptor, while a neutral one may still be a deep trap. There two charges are given where a level lies within 0.1 eV, and a neutral defect's spread carrier counts as given up. The screening length is 2π times the in-plane polarisability. One-electron levels are Kohn–Sham eigenvalues above that method's valence band, aligned by the far atoms with no charge correction. They're among the ten bands on either side of the last filled one, less those that spread over the cell. Without spin or spin–orbit coupling each holds two electrons. HSE06's solid reservoirs have r²SCAN+rVV10's cells, which are scaled to its own minimum unless they hold layers, chains or molecules. In a limit that is rich in one of the host's elements, the monolayer sets the other's, and no further compound is considered. A method in which the monolayer is unstable against its elements has no such limits. Heights count from the bent sheet, and nearest atoms are in Å from the defect's middle, with z along the normal. Moments are Hirshfeld's. A small v is a vacancy.", "notes": ["At the charge +2, r²SCAN+rVV10 didn't hold a further hole at the defect.", "At the charge +1, r²SCAN+rVV10 didn't hold a further hole at the defect.", "In HSE06 the level to the charge -2 lies well inside the conduction band, and isn't listed."], "host_values": {"lattice_constants_Å": {"HSE06": [3.287], "r²SCAN+rVV10": [3.299], "rev-vdW-DF2": [3.304]}, "bonds_in_HSE06_Å": {"W–Se": [2.52]}, "band_gap_eV": {"HSE06": 2.08, "screened hybrid": 2.58, "r²SCAN+rVV10": 1.7, "rev-vdW-DF2": 1.6, "r²SCAN+rVV10 with spin–orbit coupling": 1.41, "G₀W₀ from r²SCAN, on HSE06's structure": 2.35}, "valence_band_from_the_vacuum_eV": {"HSE06": -5.47, "screened hybrid": -5.77, "r²SCAN+rVV10": -5.34, "rev-vdW-DF2": -5.31, "r²SCAN+rVV10 with spin–orbit coupling": -5.09}, "static_screening_length_in_r²SCAN+rVV10_Å": 44.1, "formation_energy_eV_per_formula_unit": {"HSE06": -1.94, "r²SCAN+rVV10": -1.62, "rev-vdW-DF2": -1.48}}, "formation_energy_when_neutral_eV": {"from α-S, O₂ gas and solid Se (P3_121)": {"HSE06": -0.76, "r²SCAN+rVV10": -1.06, "rev-vdW-DF2": -1.11}, "on the two limits": "They are lower bounds, since a guest's own compounds with the host's elements may form first, which can raise them by several eV.", "W-rich, with S from α-S and O from O₂ gas": {"HSE06": -1.73, "r²SCAN+rVV10": -1.88, "rev-vdW-DF2": -1.85}, "Se-rich, with S from α-S and O from O₂ gas": {"HSE06": -0.76, "r²SCAN+rVV10": -1.06, "rev-vdW-DF2": -1.11}}, "charge_with_the_Fermi_level_at_mid_gap": {"HSE06": "0", "screened hybrid": "0", "r²SCAN+rVV10": "0", "rev-vdW-DF2": "0"}, "charges_stable_within_the_gap": {"HSE06": [0], "screened hybrid": [0]}, "charge_transition_levels": [{"transition": "(0/-1)", "caution": "Some of these results are doubtful; see the notes after them.", "from_the_vacuum_eV": {"HSE06": -3.1, "screened hybrid": -3.18, "r²SCAN+rVV10": -3.26, "rev-vdW-DF2": -3.4, "r²SCAN+rVV10 with spin–orbit coupling": -3.27}, "above_the_valence_band_eV": {"HSE06": 2.37, "screened hybrid": 2.59, "r²SCAN+rVV10": 2.08, "rev-vdW-DF2": 1.92, "r²SCAN+rVV10 with spin–orbit coupling": 1.81}, "below_the_conduction_band_eV": {"HSE06": -0.3, "screened hybrid": -0.01, "r²SCAN+rVV10": -0.38, "rev-vdW-DF2": -0.32, "r²SCAN+rVV10 with spin–orbit coupling": -0.4}, "notes_on_the_results": {"caution": ["At the charge -1 the carrier is lower when spread over the cell in HSE06 and r²SCAN+rVV10, where a higher state that holds it is counted."]}}], "agreement_of_the_methods": "HSE06, r²SCAN+rVV10 and rev-vdW-DF2 agree on the sign of the formation energy from the elements, and span 0.35 eV, or 32% of the largest. HSE06, screened hybrid, r²SCAN+rVV10 and rev-vdW-DF2 agree on its charge at mid-gap. From the vacuum, the 4 functionals' (0/-1) levels span 0.30 eV, or 14% of HSE06's gap.", "states": [{"charge": 0, "method": "HSE06", "net_spin_μB": 0, "structure": "One S lies 0.28 Å inwards from a site of Se, with 1 O at 1.47 Å and 3 W at 2.37 Å. One O lies 1.19 Å outwards from a site of Se, with 1 S at 1.47 Å.", "Bader_charges_e": ["S +0.42", "O -1.29"], "one_electron_levels_in_the_gap_eV": {"HSE06": [], "r²SCAN+rVV10 with spin–orbit coupling": []}, "nearest_atoms": ["S 0.00 0.00 1.34", "O 0.00 0.00 2.81", "W 0.00 -1.91 -0.06", "W -1.66 0.96 -0.07", "W 1.66 0.96 -0.06", "Se 0.00 0.00 -1.72", "Se -1.63 2.82 1.63", "Se 1.63 -2.82 1.63", "Se 3.26 0.00 1.63", "Se 1.63 2.82 1.63", "Se -3.26 0.00 1.63", "Se -1.63 -2.82 1.63"]}, {"charge": -1, "method": "HSE06", "net_spin_μB": 1, "structure": "One S lies 0.18 Å inwards and 0.05 Å sideways from a site of Se, with 1 O at 1.48 Å and 3 W at 2.32 and 2.37 (×2) Å. One O lies 1.30 Å outwards and 0.13 Å sideways from a site of Se, with 1 S at 1.48 Å.", "largest_moments_μB": ["W 0.28", "W 0.10", "W 0.10", "Se 0.06", "S 0.05"], "Bader_charges_e": ["S +0.39", "O -1.30"], "one_electron_levels_in_the_gap_eV": {"HSE06": ["1.63: up, filled, 58% on W, 34% on Se, 5% on S"], "r²SCAN+rVV10 with spin–orbit coupling": ["1.32: filled"]}, "charge_correction_eV": 0.81, "nearest_atoms": ["S 0.03 0.02 1.44", "O -0.03 -0.02 2.92", "W 1.59 0.92 -0.03", "W 0.06 -1.81 -0.06", "W -1.54 0.96 -0.06", "Se -3.19 0.04 1.63", "Se -1.56 -2.78 1.63", "Se -1.55 2.85 1.64", "Se 1.70 -2.77 1.64", "Se 0.03 0.02 -1.81", "Se 3.33 0.07 1.62", "Se 1.72 2.85 1.62"]}], "lowest_neutral_shapes_of_the_search": [{"method": "r²SCAN+rVV10, roughly, in the small cell", "above_the_lowest_eV": 0.0, "net_spin_μB": 0, "structure": "One S lies 0.28 Å inwards from a site of Se, with 1 O at 1.48 Å and 3 W at 2.38 Å. One O lies 1.20 Å outwards from a site of Se, with 1 S at 1.48 Å."}, {"method": "r²SCAN+rVV10, roughly, in the small cell", "above_the_lowest_eV": 0.8, "net_spin_μB": 0, "structure": "One S lies 2.00 Å beyond the sheet's outer plane of atoms, in line with a site of Se along the normal, with 1 Se at 2.09 Å. One O lies 0.66 Å inwards from a site of Se, with 3 W at 2.06 (×2) and 2.08 Å."}, {"method": "r²SCAN+rVV10, roughly, in the small cell", "above_the_lowest_eV": 1.06, "net_spin_μB": 0, "structure": "One S lies 0.15 Å inwards from a site of Se, with 3 W at 2.41 Å. One O lies 1.51 Å beyond the sheet's outer plane of atoms, in line with a site of Se along the normal, with 1 Se at 1.65 Å."}, {"method": "r²SCAN+rVV10, roughly, in the small cell", "above_the_lowest_eV": 1.43, "net_spin_μB": 0, "structure": "One S lies 0.60 Å sideways from a site of Se, with 1 O at 1.57 Å and 3 W at 2.43 (×2) and 3.08 Å. One O lies 0.24 Å outwards and 0.96 Å sideways from a site of Se, with 1 S at 1.57 Å and 1 W at 2.10 Å."}], "run_times": ["r²SCAN+rVV10 single point in our DFT code (48 atoms): 18 s on 4 vCPUs (AMD EPYC).", "r²SCAN+rVV10 rough relaxations of the search, up to eight in turn, in our DFT code, 16 runs (49 atoms): 135 to 1,785 s each on 4 vCPUs (AMD EPYC 9755).", "relaxations with a learned potential, and not DFT (49 atoms): 4 s on one shared H100.", "r²SCAN+rVV10 single point in our DFT code, 5 runs (108 to 109 atoms): 47 to 171 s each on 16 vCPUs (AMD EPYC, AMD EPYC 9755, Intel Xeon Platinum 8488C).", "r²SCAN+rVV10 relaxation in our DFT code, 7 runs (109 atoms): 152 to 446 s each on 16 vCPUs (AMD EPYC 9755, Intel Xeon 6975P-C).", "HSE06 single point in our DFT code (108 atoms): 17 s on one H200.", "HSE06 relaxation in our DFT code, 7 runs (109 atoms): 18 to 32 s each on one H100.", "HSE06 search for a lower electronic state in our DFT code, 3 runs (109 atoms): 66 to 105 s each on one H100.", "r²SCAN+rVV10 search for a lower electronic state in our DFT code, 3 runs (109 atoms): 640 to 1,010 s each on 16 vCPUs (AMD EPYC 9755).", "screened hybrid single point in our DFT code (108 atoms): 36 s on one H200.", "screened hybrid single point with a search for a lower electronic state in our DFT code, 3 runs (109 atoms): 53 to 161 s each on one H100.", "rev-vdW-DF2 single point in our DFT code (108 atoms): 42 s on 16 vCPUs (AMD EPYC).", "rev-vdW-DF2 relaxation with a search for a lower electronic state in our DFT code, 3 runs (109 atoms): 156 to 511 s each on 16 vCPUs (AMD EPYC 9755, Intel Xeon 6975P-C).", "r²SCAN+rVV10 spin–orbit single point in our DFT code (108 atoms): 15 s on one H200.", "r²SCAN+rVV10 spin–orbit single point with a search for a lower electronic state in our DFT code, 3 runs (109 atoms): 25 to 55 s each on one H100."]}